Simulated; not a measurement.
{"series": "Crystals of Mo with 6 ligands bound by 1 C", "what_changes": "the ligands, or the crystal's form", "about": "These values are gathered from the members' own records, and the series may have further members that aren't given here. A pair of members is compared in the methods that have both. The methods disagree on it if two put it in opposite orders, each by more than any stated margin, and it's otherwise too close to tell if one is within that margin. Signs are counted likewise. A percentage is null where the mean size is within the margin. Agreement between methods doesn't show that they're right.", "quantities": [{"quantity": "the static energy of sublimation, in kJ/mol", "methods_and_checks": ["Plane-wave PAW DFT in VASP 6.6.1, at 520 eV, without spin–orbit coupling. rev-vdW-DF2 relaxed the crystal, with its cell and in its starting symmetry unless a mode at Γ proved clearly unstable, and the free molecule. r²SCAN-D4, r²SCAN+rVV10 and, in all but the dearest crystals, PBE0-D4 are single points on those structures. The compound is taken to stay this crystal and to evaporate whole: melting, other crystal forms, the loss of a ligand and decomposition weren't calculated, so a value doesn't show that it can be sublimed. In a check against measurements, rev-vdW-DF2 met our marks for enthalpies and temperatures, but missed our mark for changes between like compounds. They're mostly halides, carbonyls, cyclopentadienyls and β-diketonates, with no amide or alkoxide. Some vibrations, single points and gases' shapes were redone after its first scores. On 69 measured crystals the enthalpy's mean error was 13% in rev-vdW-DF2, 13% in r²SCAN-D4, 19% in r²SCAN+rVV10 and 11% in PBE0-D4, with biases of +8%, +3%, +17% and +3%. Part of that is the measurements', as two of one compound differ by 13% on average, in the 39 that have several. In rev-vdW-DF2 the change between 92 like pairs was off by 14 kJ/mol (81% of its mean size), with the right sign in 40 of the 53 changes of 10 kJ/mol or more. On 29, the kelvins at which a measured pressure is reached were off by 8%, 12%, 8% and 12%, in that order of methods, and the pressures by a mean 1.0, 1.6, 1.0 and 1.7 powers of ten. For the 16 metal-organics, hypothetical packings included, log10 of the calculated pressure over the measured one averaged +1.2, +1.9, +0.1 and +2.4, and 9 M(acac)3's entropies of sublimation were 12 to 20% too high, which r²SCAN+rVV10's high enthalpies offset. Hypothetical packings were off by 24% in 25 enthalpies and 15% in 6 temperatures, in rev-vdW-DF2. The worst temperature, ZrBr4's, was off by -44%."], "members": [{"member": "Mo(C2HF2N)(CO)5 (C2HF2N is [C-]#[N+]C(F)F) in P-1, hypothetical, packed as its analogue in COD 2004267", "note": "Free Mo(C2HF2N)(CO)5 has 2 modes under 15 cm⁻¹ in size. Unless it's only a group's turning, such a mode swings too far in the harmonic model, and each may overstate the pressure two to four times.", "rev-vdW-DF2": 89.9, "r²SCAN-D4": 92.2, "r²SCAN+rVV10": 106.9, "PBE0-D4": 86.3}, {"member": "Mo(C5H8N2)(CO)5 (C5H8N2 is Cn1[c-][n+](C)cc1) in Cc, hypothetical, packed as its analogue in COD 4114805", "rev-vdW-DF2": 111.0, "r²SCAN-D4": 106.9, "r²SCAN+rVV10": 120.5, "PBE0-D4": 104.0}, {"member": "Mo(C9H14N2)(CO)5 (C9H14N2 is C=CCN1[C-]=[N+](CC=C)CC1) in P2_1/c, hypothetical, packed as its analogue in COD 7100555", "rev-vdW-DF2": 128.6, "r²SCAN-D4": 120.9, "r²SCAN+rVV10": 138.1, "PBE0-D4": 115.9}], "agreement": {"margin": 2.0, "all methods": {"on_each_member's_sign": {"agree": 3, "disagree": 0}, "on_each_pair's_order": {"agree": 3, "disagree": 0}}, "r²SCAN-D4 against rev-vdW-DF2": {"on_each_member's_sign": {"agree": 3, "disagree": 0}, "on_each_pair's_order": {"agree": 3, "disagree": 0}, "mean_difference": -3.17, "mean_absolute_difference_as_percent_of_the_mean_size": 4.3, "mean_absolute_difference_in_changes_between_members_as_percent_of_their_mean_size": 25.8}, "r²SCAN+rVV10 against rev-vdW-DF2": {"on_each_member's_sign": {"agree": 3, "disagree": 0}, "on_each_pair's_order": {"agree": 3, "disagree": 0}, "mean_difference": 12.0, "mean_absolute_difference_as_percent_of_the_mean_size": 10.9, "mean_absolute_difference_in_changes_between_members_as_percent_of_their_mean_size": 19.4}, "PBE0-D4 against rev-vdW-DF2": {"on_each_member's_sign": {"agree": 3, "disagree": 0}, "on_each_pair's_order": {"agree": 3, "disagree": 0}, "mean_difference": -7.77, "mean_absolute_difference_as_percent_of_the_mean_size": 7.1, "mean_absolute_difference_in_changes_between_members_as_percent_of_their_mean_size": 23.5}}}, {"quantity": "the temperature at which the crystal's vapour pressure is 133 Pa, in K", "methods_and_checks": ["Plane-wave PAW DFT in VASP 6.6.1, at 520 eV, without spin–orbit coupling. rev-vdW-DF2 relaxed the crystal, with its cell and in its starting symmetry unless a mode at Γ proved clearly unstable, and the free molecule. r²SCAN-D4, r²SCAN+rVV10 and, in all but the dearest crystals, PBE0-D4 are single points on those structures. The compound is taken to stay this crystal and to evaporate whole: melting, other crystal forms, the loss of a ligand and decomposition weren't calculated, so a value doesn't show that it can be sublimed. Every method shares rev-vdW-DF2's harmonic vibrations. The crystal has no thermal expansion or disorder, which overstates the entropy of sublimation and the pressure. The gas is ideal, with one conformer and any mirror image. Above its melting point the real pressure is the liquid's, which is lower. In a check against measurements, rev-vdW-DF2 met our marks for enthalpies and temperatures, but missed our mark for changes between like compounds. They're mostly halides, carbonyls, cyclopentadienyls and β-diketonates, with no amide or alkoxide. Some vibrations, single points and gases' shapes were redone after its first scores. On 69 measured crystals the enthalpy's mean error was 13% in rev-vdW-DF2, 13% in r²SCAN-D4, 19% in r²SCAN+rVV10 and 11% in PBE0-D4, with biases of +8%, +3%, +17% and +3%. Part of that is the measurements', as two of one compound differ by 13% on average, in the 39 that have several. In rev-vdW-DF2 the change between 92 like pairs was off by 14 kJ/mol (81% of its mean size), with the right sign in 40 of the 53 changes of 10 kJ/mol or more. On 29, the kelvins at which a measured pressure is reached were off by 8%, 12%, 8% and 12%, in that order of methods, and the pressures by a mean 1.0, 1.6, 1.0 and 1.7 powers of ten. For the 16 metal-organics, hypothetical packings included, log10 of the calculated pressure over the measured one averaged +1.2, +1.9, +0.1 and +2.4, and 9 M(acac)3's entropies of sublimation were 12 to 20% too high, which r²SCAN+rVV10's high enthalpies offset. Hypothetical packings were off by 24% in 25 enthalpies and 15% in 6 temperatures, in rev-vdW-DF2. The worst temperature, ZrBr4's, was off by -44%."], "members": [{"member": "Mo(C2HF2N)(CO)5 (C2HF2N is [C-]#[N+]C(F)F) in P-1, hypothetical, packed as its analogue in COD 2004267", "note": "Free Mo(C2HF2N)(CO)5 has 2 modes under 15 cm⁻¹ in size. Unless it's only a group's turning, such a mode swings too far in the harmonic model, and each may overstate the pressure two to four times.", "rev-vdW-DF2": 260.0, "r²SCAN-D4": 267.0, "r²SCAN+rVV10": 312.0, "PBE0-D4": 249.0}, {"member": "Mo(C5H8N2)(CO)5 (C5H8N2 is Cn1[c-][n+](C)cc1) in Cc, hypothetical, packed as its analogue in COD 4114805", "rev-vdW-DF2": 353.0, "r²SCAN-D4": 339.0, "r²SCAN+rVV10": 385.0, "PBE0-D4": 329.0}, {"member": "Mo(C9H14N2)(CO)5 (C9H14N2 is C=CCN1[C-]=[N+](CC=C)CC1) in P2_1/c, hypothetical, packed as its analogue in COD 7100555", "rev-vdW-DF2": 384.0, "r²SCAN-D4": 360.0, "r²SCAN+rVV10": 414.0, "PBE0-D4": 344.0}], "agreement": {"margin": 5.0, "all methods": {"on_each_member's_sign": {"agree": 3, "disagree": 0}, "on_each_pair's_order": {"agree": 3, "disagree": 0}}, "r²SCAN-D4 against rev-vdW-DF2": {"on_each_member's_sign": {"agree": 3, "disagree": 0}, "on_each_pair's_order": {"agree": 3, "disagree": 0}, "mean_difference": -10.3, "mean_absolute_difference_as_percent_of_the_mean_size": 4.5, "mean_absolute_difference_in_changes_between_members_as_percent_of_their_mean_size": 25.0}, "r²SCAN+rVV10 against rev-vdW-DF2": {"on_each_member's_sign": {"agree": 3, "disagree": 0}, "on_each_pair's_order": {"agree": 3, "disagree": 0}, "mean_difference": 38.0, "mean_absolute_difference_as_percent_of_the_mean_size": 11.4, "mean_absolute_difference_in_changes_between_members_as_percent_of_their_mean_size": 17.7}, "PBE0-D4 against rev-vdW-DF2": {"on_each_member's_sign": {"agree": 3, "disagree": 0}, "on_each_pair's_order": {"agree": 3, "disagree": 0}, "mean_difference": -25.0, "mean_absolute_difference_as_percent_of_the_mean_size": 7.5, "mean_absolute_difference_in_changes_between_members_as_percent_of_their_mean_size": 23.4}}}]}